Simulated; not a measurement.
{"formula": "CsSmGeS4", "space_group": "P2_12_12_1", "property": "electronic permittivity and Born charges", "method": {"name": "HSE06 perturbation theory, with the ions held, on the structure from r²SCAN+rVV10", "program": "our DFT code", "known_error": "In our tests of HSE06 on 19 crystals without moments, the electronic permittivity was typically 2% from the measured one, and at worst 35% too low, but no tested crystal had 4f in the core."}, "notes": ["The indices and the reflectance, at normal incidence, hold well below the gap and above the vibrations, and the polarisability is by Clausius and Mossotti's relation. A single permittivity is a mean over directions, and the single index and the reflectance follow from the mean electronic permittivity. The principal indices are listed lowest first, and the birefringence is their spread.", "Tensors have x along a and y in the plane of a and b, and a Born tensor is that of the atom at its site's listed position, with a row for each direction of the field. An element's sites are numbered in the structure's order.", "The structure's stability wasn't tested in HSE06.", "The remaining notes are on the crystal's structure and ground state.", "Sm is calculated as trivalent, with its 4f electrons held in the core, so their moment and levels are left out. Its PAW file is pslibrary's, regenerated with an added f projector that was set by agreement with VASP.", "Sm's empty 4f level may really lie below the conduction band, and narrow the gap.", "The gap in r²SCAN+rVV10 is usually too narrow, unless a real 4f level lies inside it."], "values": {"electronic_permittivity": 4.36, "refractive_index": 2.09, "principal_refractive_indices": [1.955, 2.13, 2.171], "birefringence": 0.217, "reflectance_below_the_gap": 0.124, "electronic_polarisability_Å3_per_formula_unit": 24.4, "electronic_permittivity_tensor": [[4.72, 0, 0], [0, 4.54, 0], [0, 0, 3.82]], "born_charges_e": [{"site": "Cs", "mean": 1.46, "tensor": [[1.18, 0.01, 0], [0.01, 1.29, 0.04], [0, 0.05, 1.91]]}, {"site": "Sm", "mean": 3.41, "tensor": [[4.37, -0.02, -0.19], [-0.03, 3.61, 0.06], [0.07, -0.16, 2.24]]}, {"site": "Ge", "mean": 2.36, "tensor": [[2.94, -0.05, -0.05], [-0.01, 2.51, 0.37], [0.28, 0.05, 1.63]]}, {"site": "S1", "mean": -1.76, "tensor": [[-2.3, 0.07, -0.12], [0.1, -1.2, -0.04], [-0.26, -0.08, -1.79]]}, {"site": "S2", "mean": -1.79, "tensor": [[-1.93, 0.03, 0.01], [-0.05, -2.12, 0.22], [0.03, 0.08, -1.32]]}, {"site": "S3", "mean": -1.83, "tensor": [[-1.96, 0.01, 0.21], [0.08, -2.29, -0.33], [0.12, -0.2, -1.24]]}, {"site": "S4", "mean": -1.84, "tensor": [[-2.29, -0.39, 0.2], [-0.39, -1.81, -0.38], [0.12, -0.2, -1.42]]}]}, "structure": {"cell": {"a": 6.478, "b": 6.766, "c": 17.681}, "sites": [["Cs", "4a", 0.0069, 0.0087, 0.0314], ["Sm", "4a", 0.2067, 0.0168, 0.7729], ["Ge", "4a", 0.2094, 0.5175, 0.1647], ["S", "4a", 0.0596, 0.0144, 0.4095], ["S", "4a", 0.0613, 0.2443, 0.6447], ["S", "4a", 0.0995, 0.7527, 0.6525], ["S", "4a", 0.106, 0.5763, 0.2818]], "relaxed_in": "r²SCAN+rVV10", "starting_structure": "a calculated one from the Materials Project"}, "ground_state": {"method": "r²SCAN+rVV10", "program": "our DFT code", "energy_above_hull_meV_per_atom": 0, "magnetic_order_without_4f_moments": "none"}, "notes_on_the_results": {"notes": ["The field's first k-mesh was too coarse, so HSE06's response is from a finer one."]}, "run_times": {"this_property": ["Our DFT code, HSE06 single point (28 atoms, 9 k-points): 6.7 min on 16 vCPUs (Intel Xeon).", "Our DFT code, HSE06 DFPT permittivity and Born charges with their ground state, 2 runs (28 atoms): 24 min (9 k-points) and 5.8 h (36 k-points) on 32 vCPUs (Intel Xeon).", "Our DFT code, r²SCAN DFPT permittivity and Born charges with their ground state, 2 runs (28 atoms): 3.5 min (9 k-points) and 12 min (18 k-points, 4×4×4 k-mesh for the field's response in a reduced basis) on 16 vCPUs (Intel Xeon).", "Together these used 206 vCPU-hours."]}}